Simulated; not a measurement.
{"material": "P4₂/nmc ZrO₂(101) on Pm-3m NiAl(111)", "what": "A dielectric film's permittivity, and the inverse capacitance of its ideal interface, calculated in r²SCAN+rVV10", "check_against_measurements": "The interface capacitance from this method failed its check against measurements, so it is only an ideal, abrupt interface's and shouldn't be taken for a real device's. On six measured capacitors it did worse than guessing, being about 60 m²/F too low for two of amorphous Al₂O₃, for which sapphire stood in, and from 7 too low to 9 too high for the others. The permittivities were far better than guessing, but also missed the bars that were set beforehand: the static one through a few crystals with soft modes, and the electronic one narrowly.", "cell": {"method": "Both lattices are from r²SCAN+rVV10 in VASP, and the electrode is strained to fit the film. This is the pair's smallest fit, whose faces needn't be those that would grow. The learned potential PET-MAD, with D3's dispersion, relaxed 32 placings and chose the endings and how the two lie. r²SCAN+rVV10 in our DFT code then relaxed the stack to 0.01 eV/Å, within any symmetry that it nearly had, and with the electrode's last 3 Å held where that potential left it. The DFT runs have no spin. It wasn't searched for unstable modes, and nothing tests whether the two would react.", "film": {"bulk_lattice_lengths_A": [3.596, 3.596, 5.201], "atoms": 96, "thickness_between_outer_atoms_A": 22.8, "plane_at_the_interface_before_relaxing": "4 O"}, "electrode": {"bulk_lattice_lengths_A": [2.857, 2.857, 2.857], "atoms": 36, "thickness_between_outer_atoms_A": 8.7, "plane_at_the_interface_before_relaxing": "3 Ni", "strain_in_the_plane": "+4.3% and +2.8%"}, "shortest_distance_across": "1.84 Å, from the electrode's Al to the film's O"}, "definitions": "The permittivity is along the film's normal. For a film of thickness t, 1/C per area is t/(ε ε₀) plus this one interface's inverse capacitance, and a capacitor's other interface adds its own. t counts from where the film would begin if all its atoms had the density of its middle, and each Å by which that plane is moved into the film adds 11.29/ε m²/F. A negative value only means that the film acts thinner than t. The added oxide thickness is the same quantity in Å of SiO₂. The electrode's imperfect screening is included. A small part of that, the Fermi level's rise within its bands, was worked out from its levels outside the program. Here t counts from 0.91 Å above the electrode's highest atom. Our DFT code's own output counts t from the input's dielectric_boundary, midway between the two sides, and lacks that small part, so it prints another value.", "with_relaxed_ions": {"method": "r²SCAN+rVV10, on 4×4 k-points with 0.15 eV of Gaussian smearing. A charged sheet over the film draws in 3×10¹² electrons per cm², and the values come from a straight line through the potential's change in the film. The ions relax in its field, at 0 K, with the film free along its normal and in shear but clamped in its plane. Constant forces cancel those that the first relaxation left.", "program": "Our DFT code (PAW, 500 eV)", "known_error": "The permittivity was a median of 4% from measurements at room temperature, on 39 crystals, but four of the five measured above 30 came out 18 to 110% too high. The inverse capacitance failed its check, and in trials on about 40 stacks a thicker film, a tighter relaxation or an electrode's finer k-mesh moved it by up to 0.8 m²/F, but for one that then fell into another structure.", "warnings": ["Some of these results are doubtful; see the notes after them."], "errors_from_the_lines_bend_and_any_leak_alone": {"permittivity": 3.0, "inverse_capacitance_m2_per_F": 0.2}, "static_permittivity": 48.9, "inverse_interface_capacitance_m2_per_F": -0.3, "added_oxide_thickness_A": -0.1, "notes_on_the_results": {"warnings": ["The gate stack's results may be inaccurate because the permittivity varies by 6.6% near the middle of the film. Use a thicker film of one material.", "So high a permittivity rests on a soft mode, and is very sensitive to the lattice and the temperature."]}}, "with_frozen_ions": {"method": "r²SCAN+rVV10, on 4×4 k-points with 0.15 eV of Gaussian smearing. A charged sheet over the film draws in 3×10¹² electrons per cm², and the values come from a straight line through the potential's change in the film. The ions are frozen.", "program": "Our DFT code (PAW, 500 eV)", "known_error": "The permittivity was 5% too high on average, against 36 measured crystals. This inverse capacitance wasn't compared with measurements. A k-mesh twice as fine moved it by up to 0.3 m²/F on ten electrodes. VASP repeated it within 0.5 on five of the six stacks that had a value in both codes.", "errors_from_the_lines_bend_and_any_leak_alone": {"permittivity": 0.003, "inverse_capacitance_m2_per_F": 0.02}, "electronic_permittivity": 5.12, "inverse_interface_capacitance_m2_per_F": -0.4, "added_oxide_thickness_A": -0.1}, "bulk_crystal": {"method": "The dielectric response of the film's bulk crystal in r²SCAN+rVV10, along the film's normal, at 0 K and in a fixed cell", "program": "our DFT code", "known_error": "Against measurements, the electronic value was 5% too high on average (41 crystals). The static one was a median of 5% off (43), but up to 60% too high where a mode is soft, and over three times too high in rutile.", "warnings": ["Some of these results are doubtful; see the notes after them."], "pressure_at_this_lattice_GPa": -0.3, "static_permittivity": 49.9, "electronic_permittivity": 5.11, "notes_on_the_results": {"warnings": ["The static dielectric tensor may be off by 0.1% because a polar mode is soft. Rerun with .accuracy('high') and without any SCF tolerance, then compare the two tensors."]}}, "structure": {"about": "As relaxed above. The first 96 atoms are the film's.", "cell_in_the_plane_A": [[-7.192, 0.0], [-3.596, -6.323]], "symbols": "O O Zr Zr O O O O Zr Zr O O O O Zr Zr O O O O Zr Zr O O O O Zr Zr O O O O Zr Zr O O O O Zr Zr O O O O Zr Zr O O O O Zr Zr O O O O Zr Zr O O O O Zr Zr O O O O Zr Zr O O O O Zr Zr O O O O Zr Zr O O O O Zr Zr O O O O Zr Zr O O Al Ni Al Ni Al Ni Al Ni Al Ni Al Ni Al Ni Al Ni Al Ni Al Ni Al Ni Al Ni Al Ni Al Ni Al Ni Al Ni Al Ni Al Ni", "positions_A": "-5.39 -2.61 38.61; -7.17 -6.10 38.41; -7.15 -3.79 37.67; -5.37 -0.73 37.79; -5.36 -4.68 37.11; -7.18 -1.92 36.86; -5.37 -0.51 35.71; -7.16 -4.05 35.45; -7.16 -1.75 34.80; -5.36 -4.95 34.86; -5.37 -2.62 34.22; -7.17 -6.18 33.96; -5.37 -4.75 32.77; -7.17 -2.00 32.47; -7.17 -6.02 31.87; -5.37 -2.87 31.89; -5.37 -0.55 31.29; -7.17 -4.14 31.00; -5.37 -2.69 29.82; -7.17 -6.28 29.52; -7.17 -3.98 28.93; -5.37 -0.82 28.93; -5.37 -4.83 28.34; -7.17 -2.10 28.05; -5.37 -0.65 26.87; -7.16 -4.24 26.57; -7.17 -1.93 25.98; -5.37 -5.10 25.98; -5.37 -2.78 25.38; -7.16 -0.06 25.09; -5.37 -4.93 23.91; -7.18 -2.19 23.61; -7.18 -6.21 23.03; -5.38 -3.05 23.03; -5.37 -0.76 22.45; -7.15 -4.34 22.13; -5.37 -2.87 20.95; -7.15 -0.21 20.65; -7.19 -4.21 20.05; -5.37 -1.03 20.04; -5.37 -5.08 19.63; -7.09 -2.35 19.08; -5.19 -0.84 17.92; -7.16 -4.75 17.73; -7.20 -2.05 17.07; -5.40 -5.32 16.90; -5.48 -3.08 16.52; -7.09 -0.13 16.35; -1.79 -2.61 38.61; -3.57 -6.10 38.41; -3.55 -3.79 37.67; -1.78 -0.73 37.79; -8.96 -4.68 37.11; -3.58 -1.92 36.86; -1.78 -0.51 35.71; -3.57 -4.05 35.45; -3.57 -1.75 34.80; -8.96 -4.95 34.86; -1.77 -2.62 34.22; -3.57 -6.18 33.96; -8.96 -4.75 32.77; -3.57 -2.00 32.47; -3.57 -6.02 31.87; -1.77 -2.87 31.89; -1.77 -0.55 31.29; -3.57 -4.14 31.00; -1.77 -2.69 29.82; -3.57 -6.28 29.52; -3.57 -3.97 28.93; -1.77 -0.82 28.94; -8.96 -4.83 28.34; -3.57 -2.10 28.04; -1.77 -0.65 26.86; -3.57 -4.24 26.56; -3.57 -1.94 25.97; -8.96 -5.09 25.97; -1.77 -2.79 25.39; -3.57 -0.06 25.09; -8.95 -4.92 23.91; -3.57 -2.21 23.61; -3.58 -6.24 23.02; -1.77 -3.05 23.00; -1.79 -0.74 22.41; -3.56 -4.35 22.14; -1.71 -2.89 20.94; -3.62 -0.14 20.65; -3.63 -4.18 20.10; -1.81 -0.98 20.05; -9.04 -5.02 19.43; -3.54 -2.28 19.24; -1.78 -0.82 18.00; -3.70 -4.34 17.75; -3.65 -2.17 17.20; -9.10 -5.17 17.19; -1.77 -3.05 16.66; -3.11 -0.58 15.84; -4.76 -1.85 6.00; -3.55 -3.96 6.76; -5.96 -3.96 7.42; -4.76 -1.85 8.38; -3.58 -3.95 9.13; -5.99 -3.93 9.92; -4.79 -1.81 10.80; -3.61 -3.92 11.54; -6.02 -3.95 12.37; -4.80 -1.82 13.19; -3.63 -3.96 13.96; -5.92 -3.80 14.71; -4.76 -6.06 6.00; -7.15 -1.85 6.76; -2.36 -1.85 7.42; -4.76 -6.07 8.38; -7.17 -1.84 9.12; -2.37 -1.87 9.93; -4.82 -6.04 10.81; -7.22 -1.82 11.48; -2.42 -1.83 12.41; -4.87 -6.03 13.23; -7.18 -1.85 13.85; -2.22 -2.08 14.73; -8.35 -3.96 6.00; -7.15 -6.06 6.76; -9.55 -6.06 7.42; -8.36 -3.96 8.38; -7.17 -6.06 9.19; -9.59 -6.04 9.92; -8.38 -3.97 10.84; -7.21 -6.06 11.75; -9.61 -6.05 12.36; -8.41 -4.00 13.33; -7.26 -6.05 14.30; -9.78 -6.03 14.67"}, "run_times": ["structure search with the learned potential PET-MAD and D3 (132 atoms): 380 s on 16 vCPUs (AMD EPYC).", "r²SCAN+rVV10 relaxation of the stack in our DFT code (132 atoms): 658 s on 16 vCPUs (AMD EPYC).", "r²SCAN+rVV10 gating of the stack with frozen ions in our DFT code (132 atoms): 836 s on 16 vCPUs (AMD EPYC).", "r²SCAN+rVV10 gating of the stack with relaxed ions in our DFT code (132 atoms): 4,007 s on 32 vCPUs (AMD EPYC).", "r²SCAN+rVV10 dielectric response of the bulk crystal in our DFT code (6 atoms): 16 s on 16 vCPUs (AMD EPYC)."]}